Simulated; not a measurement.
{"formula": "Zr2TiNiPd3As4", "space_group": "Pm", "property": "electric field gradients and quadrupole couplings", "method": {"name": "r²SCAN", "program": "our DFT code", "known_error": "In our tests on 74 crystals, 83 quadrupole couplings of various elements lay typically 10% from the measured ones, and within 25% four times in five, though small ones can be far off."}, "notes": ["The gradients are for atoms at rest. Vzz is the tensor's principal value of largest size. A coupling is the size of eQVzz/h, for the isotope's tabulated quadrupole moment Q (Stone, IAEA, INDC(NDS)-0833, 2021). A site's number counts its element's sites in the structure's order.", "The gradient at Ni is less sure than the known error says. In our repeats of gradients over 0.3 × 10²¹ V/m² that passed our other checks, our DFT code's and VASP's sizes differed by over a quarter at 17 of 48 sites of Ni and 12 of 44 of Ir, against 4% of all others.", "At Zr1, Zr2, Ti and Ni, a coarser mesh of k-points may change the gradient by up to a quarter, or by 0.04 × 10²¹ V/m² where it is small."], "caution": "Some of these results are doubtful; see the notes after them.", "structure": {"cell": {"a": 6.607, "b": 3.852, "c": 7.448, "beta": 90.15}, "sites": [["Zr", "1a", 0, 0, 0], ["Zr", "1a", 0.4923, 0, 0.1446], ["Ti", "1b", 0.5629, 0.5, 0.5217], ["Ni", "1a", 0.4086, 0, 0.7703], ["Pd", "1a", 0.9015, 0, 0.3906], ["Pd", "1b", 0.1907, 0.5, 0.2644], ["Pd", "1b", 0.6607, 0.5, 0.888], ["As", "1a", 0.2949, 0, 0.4731], ["As", "1a", 0.7852, 0, 0.699], ["As", "1b", 0.2729, 0.5, 0.9179], ["As", "1b", 0.7806, 0.5, 0.2099]], "relaxed_in": "r²SCAN", "starting_structure": "a calculated one from the Open Quantum Materials Database"}, "values": {"sites": {"Zr1": {"Vzz_1e21_V_per_m2": -4.1, "asymmetry": 0.15, "isotope": "91Zr", "quadrupole_coupling_size_MHz": 17.4, "highest_NQR_line_MHz": 5.21}, "Zr2": {"Vzz_1e21_V_per_m2": -3.2, "asymmetry": 0.46, "isotope": "91Zr", "quadrupole_coupling_size_MHz": 13.6, "highest_NQR_line_MHz": 3.94}, "Ti": {"Vzz_1e21_V_per_m2": 3.09, "asymmetry": 0.91, "isotope": "49Ti", "quadrupole_coupling_size_MHz": 18.5, "highest_NQR_line_MHz": 3.61}, "Ni": {"Vzz_1e21_V_per_m2": -2.48, "asymmetry": 0.4, "isotope": "61Ni", "quadrupole_coupling_size_MHz": 9.72, "highest_NQR_line_MHz": 4.99}, "Pd1": {"Vzz_1e21_V_per_m2": null}, "Pd2": {"Vzz_1e21_V_per_m2": null}, "Pd3": {"Vzz_1e21_V_per_m2": null}, "As1": {"Vzz_1e21_V_per_m2": -3.17, "asymmetry": 0.88, "Vzz_axis": "at 32° to its shortest bond (to Ni)", "isotope": "75As", "quadrupole_coupling_size_MHz": 23.9, "highest_NQR_line_MHz": 13.4}, "As2": {"Vzz_1e21_V_per_m2": -14.3, "asymmetry": 0.5, "Vzz_axis": "towards a neighbouring Zr", "isotope": "75As", "quadrupole_coupling_size_MHz": 108, "highest_NQR_line_MHz": 56.0}, "As3": {"Vzz_1e21_V_per_m2": 11.5, "asymmetry": 0.23, "Vzz_axis": "towards a neighbouring Pd", "isotope": "75As", "quadrupole_coupling_size_MHz": 86.2, "highest_NQR_line_MHz": 43.5}, "As4": {"Vzz_1e21_V_per_m2": 6.41, "asymmetry": 0.34, "Vzz_axis": "towards a neighbouring Pd", "isotope": "75As", "quadrupole_coupling_size_MHz": 48.2, "highest_NQR_line_MHz": 24.6}}}, "ground_state": {"method": "r²SCAN", "program": "our DFT code", "energy_above_hull_meV_per_atom": 36, "magnetic_order": "none"}, "notes_on_the_results": {"notes": ["In 10²¹ V/m², Vzz comes out as −2.61 (asymmetry 0.40) at Pd1, +1.27 (asymmetry 0.41) at Pd2 and +3.44 (asymmetry 0.42) at Pd3. That isn't given as a value, since it's what is left of large parts that cancel, on which our codes have disagreed.", "By Löwdin's projections, As2's p orbital along the axis of Vzz holds 1.36 electrons, and the two across it 1.23 each on average; As3's p orbital along the axis of Vzz holds 1.21 electrons, and the two across it 1.32 each on average; As4's p orbital along the axis of Vzz holds 1.27 electrons, and the two across it 1.31 each on average. These counts move charge from anions to cations, so they compare only between sites with like neighbours, and to about 0.03 electron. In our tests an imbalance of under 0.2 electron followed the gradient poorly.", "Where the asymmetry is near 1, Vzz's sign and axis say little."]}, "run_times": {"this_property": ["Our DFT code, r²SCAN single point with electric field gradients, 2 runs (11 atoms): 32 s (448 k-points) and 66 s (1,008 k-points) on 16 vCPUs (Intel Xeon).", "Our DFT code, r²SCAN single point (11 atoms, 448 k-points): 40 s on 16 vCPUs (Intel Xeon).", "Together these used 37 vCPU-minutes."]}}